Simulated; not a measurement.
{"formula": "Ca3WO6", "space_group": "R-3", "property": "point defect", "of": {"defect": "La on Ca's site"}, "method": {"name": "r²SCAN supercell at one k-point, searched from several starting structures in PBEsol, corrected for its size, and set against HSE06's band edges", "program": "VASP 6.6.1, with our DFT code for the band edges and the permittivity, and pydefect 0.10.1 for the correction"}, "notes": ["Charges from +1 to −1 were calculated, in a supercell of 80 atoms whose images lie 11.0 Å apart. There, at one mean-value k-point, away from Γ, VASP relaxed ten defect structures with PBEsol, and then, with r²SCAN, the best at each charge that the defect held. A relaxation stops, often at its first step in the second functional, once it is predicted to gain under 4 meV more in the first or 8 meV in the second, and that gain is counted. One that runs out of steps may have up to 50 meV left. The size correction (after Kumagai and Oba) uses a static permittivity of 12.3 to 14.2 by axis.", "Only the nearest neighbours are listed, so longer bonds may be left out. In such a compound of W, HSE06's gap may be too wide as well as too narrow, and the levels' depths err with it. The edges' error also passes into the formation energies of charged states, and of those with a shallow or localised carrier.", "The remaining notes are on the crystal's structure and ground state.", "In a wide-gap oxide of Ti, V, Nb, Ta, Mo or W, the gap in r²SCAN is typically 0 to 15% below the measured edge of absorption, by our tests."], "caution": "Some of these results are doubtful; see the notes after them.", "structure": {"cell": {"a": 9.358, "c": 10.968}, "sites": [["Ca", "18f", 0.0415, 0.2697, 0.2057], ["W", "3a", 0, 0, 0], ["W", "3b", 0, 0, 0.5], ["O", "18f", 0.0261, 0.1773, 0.896], ["O", "18f", 0.0275, 0.1852, 0.4039]], "relaxed_in": "r²SCAN", "starting_structure": "a calculated one from the Alexandria database"}, "values": {"host_band_gap_eV": 4.88, "stable_charges": [1, 0], "further_charges_may_be_stable": true, "transition_levels": [{"charges": "+1/0", "above_valence_band_eV": 3.75, "below_conduction_band_eV": 1.12, "kind": "electron localised at the defect"}], "formation_energy_with_fermi_level_at_valence_band_top_eV": {"+1": -3.31, "0": 0.44}, "formation_energy_with_fermi_level_in_mid_gap_eV": -0.87, "growth_for_these_energies": {"favours_the_defect": "most", "chemical_potentials_from_elements_at_0_K_eV": {"La": -3.82, "Ca": -2.95}, "in_equilibrium_with": ["elemental W", "solid La₆WO₁₂ from the Materials Project"]}, "unpaired_electrons": {"+1": 0, "0": 1}, "capture_of_a_carrier": {"charge_before": 0, "captures": "hole", "zero_phonon_line_eV": 3.75, "relaxation_energy_eV": 0.91, "mean_phonon_energy_meV": 81, "huang_rhys_factor": 11.3, "classical_barrier_to_nonradiative_capture_eV": 2.23, "emission_peak_if_radiative_eV": 2.84, "emission_width_at_300_K_eV": 0.67}}, "ground_state": {"method": "r²SCAN", "program": "our DFT code", "energy_above_hull_meV_per_atom": 0, "magnetic_order": "none"}, "notes_on_the_results": {"notes": ["Aligned by the mean electrostatic potential, HSE06's valence-band top lies 0.71 eV below r²SCAN's, and its conduction-band bottom 0.45 eV above r²SCAN's, whose gap is 3.71 eV with the supercell's settings. These values leave out spin–orbit coupling, which narrows the ground state's gap by 0.07 eV. Unless it is said below, a deep level stays put while those edges move, so its depth changes by that edge's shift.", "At the level (+1/0) the electron is localised on a single W (one with 6 O neighbours). Its energy is taken from the orbital that it fills, in the distorted cell with that orbital empty, since r²SCAN would spread it out, and moves with the conduction-band bottom from r²SCAN to HSE06. It isn't known whether the defect can turn negative, since no starting structure put a second electron into the first one's distortion.", "At a charge of +1, it has 6 O at 2.32 to 2.43 Å, where Ca had 6 O at 2.29 to 2.44 Å. At a charge of 0 the defect has the localised electron. 69% of its orbital is on one W, with 12% in all on two O nearby. The W's 6 bonds to O, of 1.90 to 1.97 Å, lengthen by between 0.00 and 0.09 Å.", "At a charge of 0 the defect can capture a hole from the valence-band top, which frees 3.75 eV. The atoms then move, by 1.6 amu^½ Å in mass-weighted distance, and give 0.91 eV to phonons, so the emission peaks at 2.84 eV. Of that relaxation, 0.33 eV is the correction for the cell's size, mostly for the ions' polarisation beyond it. The motion and its forces are only those within the cell. By the forces that set off that motion, the phonons' mean energy is 81 meV, and so the Huang–Rhys factor is 11. That makes the band 0.64 eV wide at half its height in the cold, and 0.67 eV at 300 K. The two states' parabolas cross 2.2 eV up, which is the classical barrier to capture without light. Any error in HSE06's gap passes into these energies. Stiff modes rule the phonons' mean energy, so the Huang–Rhys factor is a lower bound. The hole is taken from its band's edge, though by this method it first traps itself in this crystal, by 0.87 eV, which would lower the zero-phonon line by as much. In our tests in GaN, this method's emission peaks were 0.15 to 0.9 eV too low.", "Where La has a partly filled d or f shell, its levels are less sure, since r²SCAN misplaces such a shell. At a charge of −1 the extra electrons spread widely from each of the search's usual starting structures that settled in PBEsol, whose conduction band lies too low. So four distorted starting structures were relaxed again at a k-point where that band lies 0.10 eV higher. None gave a settled structure with those electrons localised in the gap. A DX centre isn't ruled out.", "By this method an electron also traps itself in the perfect crystal, by 0.63 eV, so no more than the rest of its depth binds it to the defect.", "O₂ is taken as no richer than at 1000 K and 1 bar, and all else is at 0 K. With the Fermi level less than 3.31 eV above the valence-band top its energy is below zero, so it would form until it had pushed the Fermi level back."], "on_the_method": {"known_error": "Twenty donors' levels were 0.15 eV from measured ones on average, but the seven deeper than 0.1 eV were 0.4 off and the worst 1.4; formation energies were 0.5 eV off for Schottky and Frenkel pairs, nearly all in halides, and a like calculation of neutral oxygen vacancies was 0.8 eV off."}}, "run_times": {"this_property": ["Our DFT code, r²SCAN single point (20 atoms, 54 k-points): 12 s on 4 vCPUs (AMD EPYC).", "Our DFT code, HSE06 single point with band energies (20 atoms, 3×3×3 k-mesh, bands at 2 k-points): 48 s on 16 vCPUs (AMD EPYC).", "Our DFT code, r²SCAN single point with band energies (20 atoms, 81 k-points, bands at 4 k-points): 12 s on 4 vCPUs (AMD EPYC).", "Our DFT code, r²SCAN DFPT Γ-point phonons, permittivity and Born charges with their ground state (20 atoms, 54 k-points, further k-points of its own for the field's response): 42 s on 16 vCPUs (AMD EPYC).", "pydefect, finite-size charge corrections, 17 runs: 2 to 4 s each on 4 vCPUs (Intel Xeon), summing to 52 s.", "Its runs, timed or not, include those on the perfect crystal, and any on an element, but not those behind its hull of competing phases."]}}